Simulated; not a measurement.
{"formula": "BiInBr6", "space_group": "C2", "property": "electric field gradients and quadrupole couplings", "method": {"name": "r²SCAN+rVV10", "program": "dft", "known_error": "In our tests on 74 crystals, 83 quadrupole couplings of various elements lay typically 10% from the measured ones, and within 25% four times in five, though small ones can be far off."}, "notes": ["The gradients are for atoms at rest. Vzz is the tensor's principal value of largest size. A coupling is the size of eQVzz/h, for the isotope's tabulated quadrupole moment Q (Stone, IAEA, INDC(NDS)-0833, 2021, and for Bi arXiv:2503.19488). A site's number counts its element's sites in the structure's order. The gradients are calculated with harder PAW data than usual, which can change the gradients at elements other than Bi by about a tenth.", "Spin–orbit coupling is left out, which can move the gradients at and beside Bi and In. In our tests it moved some heavy elements' by next to nothing, and Bi's in Bi₂Se₃ by over half.", "The remaining notes are on the crystal's structure and ground state.", "Without spin–orbit coupling, the gap in r²SCAN+rVV10 of a compound of Pb, Bi or Po can be far wider than the real one, as it is in PbTe and Bi₂Te₃.", "With spin–orbit coupling a gap in r²SCAN+rVV10 is usually too narrow, so it needn't be nearer the real one than the gap without."], "caution": "The crystal's structure or ground state is in some doubt; see the notes after the results.", "structure": {"cell": {"a": 6.952, "b": 12.061, "c": 6.727, "beta": 109.81}, "sites": [["Bi", "2a", 0, 0, 0], ["In", "2a", 0, 0.3324, 0], ["Br", "4c", 0.2338, 0.332, 0.7533], ["Br", "4c", 0.2371, 0.176, 0.2549], ["Br", "4c", 0.2389, 0.4893, 0.2514]], "relaxed_in": "r²SCAN+rVV10", "starting_structure": "a calculated one from the Open Quantum Materials Database"}, "values": {"sites": {"Bi": {"Vzz_1e21_V_per_m2": 2.31, "asymmetry": 0.41, "Vzz_axis": "at 62° to its shortest bond (to Br)", "isotope": "209Bi", "quadrupole_coupling_size_MHz": 23.6, "highest_NQR_line_MHz": 3.87}, "In": {"Vzz_1e21_V_per_m2": -0.78, "asymmetry": 0.37, "isotope": "115In", "quadrupole_coupling_size_MHz": 14.5, "highest_NQR_line_MHz": 2.39}, "Br1": {"Vzz_1e21_V_per_m2": -26.9, "asymmetry": 0.31, "isotope": "79Br", "quadrupole_coupling_size_MHz": 201, "highest_NQR_line_MHz": 102}, "Br2": {"Vzz_1e21_V_per_m2": -26.4, "asymmetry": 0.27, "isotope": "79Br", "quadrupole_coupling_size_MHz": 197, "highest_NQR_line_MHz": 99.6}, "Br3": {"Vzz_1e21_V_per_m2": -26.3, "asymmetry": 0.28, "isotope": "79Br", "quadrupole_coupling_size_MHz": 196, "highest_NQR_line_MHz": 99.4}}}, "ground_state": {"method": "r²SCAN+rVV10", "program": "dft", "energy_above_hull_meV_per_atom": 4, "magnetic_order": "none"}, "notes_on_the_results": {"notes": ["By Löwdin's projections, Bi's p orbital along the axis of Vzz holds 0.66 electrons, and the two across it 0.67 each on average. These counts move charge from anions to cations, so they compare only between sites with like neighbours, and to about 0.03 electron. In our tests an imbalance of under 0.2 electron followed the gradient poorly.", "The remaining notes are on the crystal's structure and ground state.", "Learned potentials relaxed some other structures of this formula and put them higher, and DFT didn't calculate them, so one may still be lower."]}, "run_times": {"this_property": ["r²SCAN+rVV10 single point with electric field gradients (8 atoms, 135 k-points, 800 eV cutoff): 2.6 min on 4 vCPUs (Intel Xeon).", "r²SCAN+rVV10 single point (8 atoms, 135 k-points): 55 s on 4 vCPUs (Intel Xeon).", "Together these used 14 vCPU-minutes."]}}